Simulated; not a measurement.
{"subject": "A step of wet etching: the Si–Si bond of SiH₂–SiH₂ in the ring SiH₂(SiH₂)₅, attacked in water by HO₂⁻, as an oxidant, with 3 further water molecules", "context": "The cluster is a free molecule that stands for one site of amorphous silicon, with no lattice to hold it. The etchant is met in the SC-1 clean. Clusters and etchants are crossed systematically, so this needn't be a workable etch, and one step's rate isn't a film's etch rate.", "cluster_smiles": "[SiH2]1[SiH2][SiH2][SiH2:2][SiH2:1][SiH2]1", "etchant_smiles": "[O-:3][OH:4]", "numbered_atoms": "1 is the centre, 2 leaves it, and 3 or an atom like it attacks, and parts from 4. Protons on N, O, S and halogens are free to move, so the names are of the starting forms.", "total_charge": -1, "method": {"search": "A learned potential (OrbMol-v2), with a correction for the solvent that we fitted to DFT, searched at random for the complexes, intermediates and saddles, with protons passing directly or by way of the other molecules. It kept only paths on which the named etchant breaks the named bond, though a water may bind the centre too, and which leave the cluster's other bonds whole. So an attack by another of the molecules, on another bond or on a capping group may be faster. Most of that search ran on a quicker network that we taught to copy the potential, which then refined the lowest. All structures are closed shells, so no path by way of radicals, or of the solid's own electrons and holes, was searched.", "structures_and_vibrations": "B3LYP-D4 in PySCF, in a C-PCM continuum of water with SMD's radii (but at least 2 Å for metals), then converged the lowest candidates, followed each saddle downhill to both its ends by relaxations in short steps, and gave the vibrations, by differences of its forces. Its basis is def2-SVP on H to F, and def2-TZVP on heavier atoms without the main groups' f functions, with diffuse functions on N, chalcogens and halogens. Every structure, vibration and energy here is from DFT or beyond. ", "energies": "Final energies are single points by PySCF, in the def2-TZVPD basis with density fitting, in SMD's continuum of water at 25 °C, with SMD18's radii for Br and I and at least 2 Å for each metal. Elements past Kr have def2's scalar-relativistic core potentials, and there is no other relativity, no spin–orbit coupling and no counterpoise correction. The second continuum is C-PCM, with 1.2 times the van der Waals radii (1.32 Å for H, and at least 2.4 Å for metals) and no surface tensions. The values in a vacuum are on the same structures. There most ions with two or more negative charges don't bind their last electrons, which only the basis holds in. CCSD(T) is a composite estimate of its basis limit in a vacuum, with ωB97M-V's solvation energy added: Hartree–Fock in quadruple zeta, MP2's correlation extrapolated from triple and quadruple zeta (both by PySCF), and Psi4's DLPNO-CCSD(T) less its local MP2 in triple zeta, with its normal cut-offs, but for a tight one on pairs and looser ones on triples. The bases are jun-cc-pV(n+d)Z for H, B to F and Al to Cl, cc-pwCVnZ for the d block, and aug-cc-pwCVnZ less its highest diffuse shell for the heavier p block, with core potentials from Cu on. The d block's outer cores and the heavier p block's d shells are correlated, and other cores are frozen. On 14 small reactions of ours, the local approximation was 0.014 eV (0.6% of their mean size) from canonical CCSD(T) on average, and at most 0.04 eV (3%), and bound every complex a little too weakly.", "charges_and_bond_orders": "Charges, Wiberg's bond orders (both in intrinsic atomic orbitals) and frontier levels are ωB97M-V's in SMD. Atoms are numbered by their lines in that point's own structure, and angles are in degrees.", "free_energies": "A free energy adds to each method's energy the zero-point and thermal terms of a rigid rotor and harmonic oscillator, with Grimme's free-rotor entropy for soft modes, at 1 mol/L. Each state is the lowest arrangement that was found for it, with no symmetry number or entropy of conformers, so values are for one bond. Changes of conformer and of hydrogen bonds, the moves of protons away from an intermediate's centre or within the reactants' and products' complexes, and a metal's uptake of water are all taken to be fast.", "barriers_and_rates": "The barrier is the largest rise in free energy along the path, from the separate reactants, their complex, or any intermediate that is reached before that rise's top. B3LYP-D4, with estimated thermal terms, judges which minima off the path are so reached. But where such a minimum seemed deep enough to raise the barrier, and its way in lay within about 30 kJ/mol of that top, ωB97M-V at 25 °C settles it for all methods. Every method's barrier is along the path that is lowest by ωB97M-V, which needn't be its own lowest. Rates are Eyring's, with no tunnelling or recrossing. The continuum is that of pure water at 25 °C at every temperature, which is a rough stand-in for a hot or concentrated bath, and its own entropy is counted in the energy. Bringing molecules together costs a gas's entropy here, so a barrier from the separate reactants probably grows too fast with temperature, by roughly 15 kJ/mol in 100 K, and these rates give no reliable activation energy."}, "known_errors": "These calculations missed their check against measurements, in every method. On 31 measured rates of molecules in water, ωB97M-V's barriers are 13 kJ/mol (17%) off on average, which is over a hundredfold in rate. It orders 49 of 53 clearly different pairs of molecules' rates rightly, but its differences are about as far off as the measured ones are large. Against 19 etch rates of Si, Ge and their compounds, each taken as one site's barrier, it's 27 kJ/mol (30%) off, and orders only 16 of 21 clear pairs rightly, so it doesn't predict selectivities. Its 22 activation energies are 30 kJ/mol (51%) too low on average. No molecule tested an oxidation, fluoride's attack on Si, or any bond of Si or Ge but Si–O, and nothing tested HfO₂, ZrO₂, a low-k film or any III–V compound but AlN. For Si–Si and Si–H bonds, ωB97M-V's barriers are 4 kJ/mol (5%) off on average against five etch rates of silicon, in baths with no oxidant. In our oxidations by peroxides, ωB97M-V is on average 14 kJ/mol (about 12% of the barrier) above CCSD(T) at 100 highest saddles whose O–O is over 1.7 Å, by up to 49, but on average level with it at 292 shorter ones. So a barrier with a long O–O is probably too high, and its choice between two mechanisms with unlike O–O lengths is unreliable. The products' complex is the lowest oxidised form that was found, which may lie further steps beyond the last saddle. In our own tests, three new searches in place of the one, with an earlier and less thorough way of following them up, moved 102 barriers by 4 kJ/mol (6%) on average, 13 of them by over 10, and by at most 26. Converging and vibrating the structures again in a triple-zeta basis on every atom moved 21 smaller cases' barriers by 1.2 kJ/mol (1.4%) on average, and by at most 4. The forces leave out the grid's response. Adding it, on a finer grid, moved 34 structures' free energies by 0.3 kJ/mol on average (0.4% of a typical barrier), and by at most 3.", "separate_reactants": {"about": "The zero of every level is the cluster alone at 1 mol/L, and the etchant together with its waters at 1 mol/L, each in the continuum. The etchant's waters are arranged as in a further search, for forms with fewer hydrogen bonds, whose softer vibrations lower the free energy. ", "cluster": {"centre": "Si5", "centre's_charge": 0.22, "centre's_neighbours": [{"atoms": "Si5–Si4", "group": "SiH₂(Si), which leaves", "length_ang": 2.348, "bond_order": 1.0, "charge": 0.22}, {"atoms": "Si5–Si6", "group": "SiH₂(Si)", "length_ang": 2.348, "bond_order": 1.0, "charge": 0.22, "angle_from_the_leaving_atom": 110}, {"atoms": "Si5–H15", "group": "H", "length_ang": 1.489, "bond_order": 0.96, "charge": -0.12, "angle_from_the_leaving_atom": 109}, {"atoms": "Si5–H16", "group": "H", "length_ang": 1.49, "bond_order": 0.96, "charge": -0.1, "angle_from_the_leaving_atom": 111}], "highest_filled_eV": -9.508, "lowest_empty_eV": 0.819}, "etchant_with_its_waters": {"molecules": "HO₂⁻ + 3 H₂O", "highest_filled_eV": -8.871, "imaginary_modes_counted_as_real_per_cm": ["54i"]}}, "mechanism": "oxidation in several steps", "lowest_path_found": [{"point": "the reactants' complex", "molecules": "Si₆H₁₂ + HO₂⁻ + 3 H₂O", "free_energy_at_25_C_kJ_per_mol": {"ωB97M-V": 38.6, "PBE0-D3(BJ)": 48.4, "r²SCAN-D4": 39.1, "LC-ωPBE-D3(BJ)": 46.3, "ωB97M-V in C-PCM": 37.3}, "energy_without_thermal_terms_by_ωB97M-V_kJ_per_mol": -33.2, "centre": "Si5", "centre's_charge": 0.24, "centre's_neighbours": [{"atoms": "Si5–Si4", "group": "SiH₂(Si), which leaves", "length_ang": 2.344, "bond_order": 1.0, "charge": 0.21}, {"atoms": "Si5–Si6", "group": "SiH₂(Si)", "length_ang": 2.341, "bond_order": 1.0, "charge": 0.22, "angle_from_the_leaving_atom": 112}, {"atoms": "Si5–H20", "group": "H", "length_ang": 1.481, "bond_order": 0.96, "charge": -0.11, "angle_from_the_leaving_atom": 113}, {"atoms": "Si5–H21", "group": "H", "length_ang": 1.499, "bond_order": 0.94, "charge": -0.14, "angle_from_the_leaving_atom": 106}]}, {"point": "saddle 1", "what": "Between the two ends of its descents, Si5–O8 forms.", "unstable_mode_per_cm": "38i", "that_mode_mostly_changes": ["Si5–O8"], "free_energy_at_25_C_kJ_per_mol": {"ωB97M-V": 46.3, "PBE0-D3(BJ)": 51.1, "r²SCAN-D4": 46.1, "LC-ωPBE-D3(BJ)": 53.5, "ωB97M-V in C-PCM": 42.8}, "energy_without_thermal_terms_by_ωB97M-V_kJ_per_mol": -23.6, "centre": "Si5", "centre's_charge": 0.27, "centre's_neighbours": [{"atoms": "Si5–Si4", "group": "SiH₂(Si), which leaves", "length_ang": 2.343, "bond_order": 0.99, "charge": 0.2}, {"atoms": "Si5–Si6", "group": "SiH₂(Si)", "length_ang": 2.342, "bond_order": 0.99, "charge": 0.23, "angle_from_the_leaving_atom": 113}, {"atoms": "Si5–O8", "group": "O(O)", "length_ang": 2.501, "bond_order": 0.11, "charge": -0.54, "hydrogen_bonds_accepted": 2, "angle_from_the_leaving_atom": 80}, {"atoms": "Si5–H20", "group": "H", "length_ang": 1.517, "bond_order": 0.87, "charge": -0.19, "angle_from_the_leaving_atom": 100}, {"atoms": "Si5–H21", "group": "H", "length_ang": 1.484, "bond_order": 0.95, "charge": -0.11, "angle_from_the_leaving_atom": 119}]}, {"point": "intermediate 1", "what": "an adduct", "molecules": "Si₆H₁₃O₂⁻ + 3 H₂O", "free_energy_at_25_C_kJ_per_mol": {"ωB97M-V": 28.5, "PBE0-D3(BJ)": 31.2, "r²SCAN-D4": 26.0, "LC-ωPBE-D3(BJ)": 44.7, "ωB97M-V in C-PCM": 21.7}, "energy_without_thermal_terms_by_ωB97M-V_kJ_per_mol": -42.9, "centre": "Si5", "centre's_charge": 0.54, "centre's_neighbours": [{"atoms": "Si5–Si4", "group": "SiH₂(Si), which leaves", "length_ang": 2.366, "bond_order": 0.91, "charge": 0.14}, {"atoms": "Si5–Si6", "group": "SiH₂(Si)", "length_ang": 2.514, "bond_order": 0.74, "charge": 0.03, "angle_from_the_leaving_atom": 91}, {"atoms": "Si5–O7", "group": "O(O)", "length_ang": 1.871, "bond_order": 0.39, "charge": -0.57, "hydrogen_bonds_accepted": 1, "angle_from_the_leaving_atom": 86}, {"atoms": "Si5–H20", "group": "H", "length_ang": 1.496, "bond_order": 0.9, "charge": -0.17, "angle_from_the_leaving_atom": 123}, {"atoms": "Si5–H21", "group": "H", "length_ang": 1.496, "bond_order": 0.89, "charge": -0.18, "angle_from_the_leaving_atom": 122}]}, {"point": "saddle 2", "what": "Between the two ends of its descents, Si4–O7 forms, Si5–Si4 breaks, O7–O8 breaks and H27 moves from O10 to O8.", "unstable_mode_per_cm": "390i", "that_mode_mostly_changes": ["O7–O8", "Si4–O7"], "free_energy_at_25_C_kJ_per_mol": {"ωB97M-V": 61.5, "PBE0-D3(BJ)": 56.4, "r²SCAN-D4": 32.5, "LC-ωPBE-D3(BJ)": 88.0, "ωB97M-V in C-PCM": 55.3}, "energy_without_thermal_terms_by_ωB97M-V_kJ_per_mol": -9.2, "centre": "Si5", "centre's_charge": 0.6, "centre's_neighbours": [{"atoms": "Si5–Si4", "group": "SiH₂(Si), which leaves", "length_ang": 2.512, "bond_order": 0.62, "charge": 0.09}, {"atoms": "Si5–Si6", "group": "SiH₂(Si)", "length_ang": 2.368, "bond_order": 0.92, "charge": 0.15, "angle_from_the_leaving_atom": 94}, {"atoms": "Si5–O7", "group": "O(O)", "length_ang": 1.756, "bond_order": 0.56, "charge": -0.57, "hydrogen_bonds_accepted": 1, "angle_from_the_leaving_atom": 72}, {"atoms": "Si5–H20", "group": "H", "length_ang": 1.506, "bond_order": 0.87, "charge": -0.18, "angle_from_the_leaving_atom": 93}, {"atoms": "Si5–H21", "group": "H", "length_ang": 1.541, "bond_order": 0.75, "charge": -0.25, "angle_from_the_leaving_atom": 162}], "other_changing_bonds": [{"atoms": "Si4–O7", "length_ang": 2.585, "bond_order": 0.14}, {"atoms": "O7–O8", "length_ang": 1.591, "bond_order": 0.84}]}, {"point": "the products' complex", "molecules": "Si₆H₁₃O₂⁻ + 3 H₂O", "free_energy_at_25_C_kJ_per_mol": {"ωB97M-V": -468.1, "PBE0-D3(BJ)": -445.8, "r²SCAN-D4": -462.1, "LC-ωPBE-D3(BJ)": -454.7, "ωB97M-V in C-PCM": -472.9}, "energy_without_thermal_terms_by_ωB97M-V_kJ_per_mol": -541.0, "centre": "Si5", "centre's_charge": 0.87, "centre's_neighbours": [{"atoms": "Si5–Si4", "group": "SiH₂(O)(Si), which leaves", "length_ang": 4.662, "bond_order": 0, "charge": 0.86}, {"atoms": "Si5–Si6", "group": "SiH₂(Si)", "length_ang": 2.36, "bond_order": 0.94, "charge": 0.14}, {"atoms": "Si5–O11", "group": "O", "length_ang": 1.617, "bond_order": 0.89, "charge": -1.01, "hydrogen_bonds_accepted": 3}, {"atoms": "Si5–H20", "group": "H", "length_ang": 1.497, "bond_order": 0.88, "charge": -0.2}, {"atoms": "Si5–H21", "group": "H", "length_ang": 1.498, "bond_order": 0.89, "charge": -0.19}]}], "barrier": {"at_25_C_kJ_per_mol": {"ωB97M-V": 61.5, "PBE0-D3(BJ)": 56.4, "r²SCAN-D4": 46.1, "LC-ωPBE-D3(BJ)": 88.0, "ωB97M-V in C-PCM": 55.3}, "range_over_the_methods_kJ_per_mol": 41.9, "that_range_as_percent_of_ωB97M-V's_barrier": 68, "by_ωB97M-V_it_runs": "from the separate reactants to saddle 2", "its_parts_by_ωB97M-V_kJ_per_mol": {"energy_in_a_vacuum": -91.4, "the_continuum": 82.2, "zero_point_energy": 9.0, "thermal_enthalpy": -2.8, "minus_T_times_entropy": 64.5}, "the_same_rise_by_the_structures'_B3LYP-D4_kJ_per_mol": 74.0}, "rates": [{"celsius": 25, "barrier_by_ωB97M-V_kJ_per_mol": 61.5, "log10_of_the_rate_per_second_with_1_mol_per_L_of_etchant": {"ωB97M-V": 2.0, "PBE0-D3(BJ)": 2.9, "r²SCAN-D4": 4.7, "LC-ωPBE-D3(BJ)": -2.6, "ωB97M-V in C-PCM": 3.1}, "log10_of_the_dilute_rate_constant_from_the_separate_reactants_by_ωB97M-V_L_per_mol_s": 2.0}, {"celsius": 80, "barrier_by_ωB97M-V_kJ_per_mol": 73.0, "log10_of_the_rate_per_second_with_1_mol_per_L_of_etchant": {"ωB97M-V": 2.1, "PBE0-D3(BJ)": 2.8, "r²SCAN-D4": 4.4, "LC-ωPBE-D3(BJ)": -1.9, "ωB97M-V in C-PCM": 3.0}}], "another_path": {"mechanism": "oxidation in several steps", "points": ["the reactants' complex", {"point": "saddle 3", "what": "Between the two ends of its descents, Si4–O8 forms.", "unstable_mode_per_cm": "43i", "that_mode_mostly_changes": ["Si4–O8"], "free_energy_at_25_C_kJ_per_mol": {"ωB97M-V": 44.0, "PBE0-D3(BJ)": 45.4, "r²SCAN-D4": 42.2, "LC-ωPBE-D3(BJ)": 47.9, "ωB97M-V in C-PCM": 47.3}, "energy_without_thermal_terms_by_ωB97M-V_kJ_per_mol": -20.5, "centre": "Si5", "centre's_charge": 0.23, "centre's_neighbours": [{"atoms": "Si5–Si4", "group": "SiH₂(Si), which leaves", "length_ang": 2.347, "bond_order": 1.0, "charge": 0.22}, {"atoms": "Si5–Si6", "group": "SiH₂(Si)", "length_ang": 2.349, "bond_order": 1.0, "charge": 0.21, "angle_from_the_leaving_atom": 109}, {"atoms": "Si5–H20", "group": "H", "length_ang": 1.491, "bond_order": 0.96, "charge": -0.11, "angle_from_the_leaving_atom": 109}, {"atoms": "Si5–H21", "group": "H", "length_ang": 1.483, "bond_order": 0.96, "charge": -0.11, "angle_from_the_leaving_atom": 113}], "other_changing_bonds": [{"atoms": "Si4–O8", "length_ang": 3.309, "bond_order": 0}]}, {"point": "intermediate 2", "what": "an intermediate with the bond whole", "molecules": "Si₆H₁₃O₂⁻ + 3 H₂O", "free_energy_at_25_C_kJ_per_mol": {"ωB97M-V": 31.0, "PBE0-D3(BJ)": 36.5, "r²SCAN-D4": 30.9, "LC-ωPBE-D3(BJ)": 41.7, "ωB97M-V in C-PCM": 26.6}, "energy_without_thermal_terms_by_ωB97M-V_kJ_per_mol": -42.7, "centre": "Si5", "centre's_charge": 0.18, "centre's_neighbours": [{"atoms": "Si5–Si4", "group": "SiH₂(O)(Si), which leaves", "length_ang": 2.362, "bond_order": 0.94, "charge": 0.38}, {"atoms": "Si5–Si6", "group": "SiH₂(Si)", "length_ang": 2.348, "bond_order": 1.0, "charge": 0.21, "angle_from_the_leaving_atom": 110}, {"atoms": "Si5–H20", "group": "H", "length_ang": 1.495, "bond_order": 0.96, "charge": -0.12, "angle_from_the_leaving_atom": 109}, {"atoms": "Si5–H21", "group": "H", "length_ang": 1.49, "bond_order": 0.95, "charge": -0.13, "angle_from_the_leaving_atom": 117}]}, {"point": "saddle 4", "what": "Between the two ends of its descents, Si5–O7 forms, Si5–Si4 breaks and O7–O8 breaks.", "unstable_mode_per_cm": "526i", "that_mode_mostly_changes": ["O7–O8", "Si5–O7"], "free_energy_at_25_C_kJ_per_mol": {"ωB97M-V": 69.9, "PBE0-D3(BJ)": 63.3, "r²SCAN-D4": 32.6, "LC-ωPBE-D3(BJ)": 100.4, "ωB97M-V in C-PCM": 66.7}, "energy_without_thermal_terms_by_ωB97M-V_kJ_per_mol": -1.3, "centre": "Si5", "centre's_charge": 0.2, "centre's_neighbours": [{"atoms": "Si5–Si4", "group": "SiH₂(O)(Si), which leaves", "length_ang": 2.466, "bond_order": 0.69, "charge": 0.53}, {"atoms": "Si5–Si6", "group": "SiH₂(Si)", "length_ang": 2.353, "bond_order": 0.97, "charge": 0.2, "angle_from_the_leaving_atom": 106}, {"atoms": "Si5–O7", "group": "O(O)(Si)", "length_ang": 2.503, "bond_order": 0.19, "charge": -0.59, "hydrogen_bonds_accepted": 1, "angle_from_the_leaving_atom": 42}, {"atoms": "Si5–H20", "group": "H", "length_ang": 1.49, "bond_order": 0.94, "charge": -0.14, "angle_from_the_leaving_atom": 126}, {"atoms": "Si5–H21", "group": "H", "length_ang": 1.496, "bond_order": 0.95, "charge": -0.12, "angle_from_the_leaving_atom": 104}], "other_changing_bonds": [{"atoms": "O7–O8", "length_ang": 1.662, "bond_order": 0.76}]}, "the products' complex"], "barrier_at_25_C_kJ_per_mol": {"ωB97M-V": 69.9, "PBE0-D3(BJ)": 63.3, "r²SCAN-D4": 42.2, "LC-ωPBE-D3(BJ)": 100.4, "ωB97M-V in C-PCM": 66.7}}, "net_reaction": {"about": "That bond's reaction with the neutral reagent, between separate molecules in the continuum with no explicit water, each at 1 mol/L but for water, which is pure. The path's own products may differ from these, as by taking up water. Against eight measured equilibria, ωB97M-V's net reactions are 28 kJ/mol (109%) too favourable for the four in which HF replaces a borate's OH, and 6 (47%) off on average for the rest.", "smiles": "OO + [SiH2]1[SiH2][SiH2][SiH2][SiH2][SiH2]1 >> O + O1[SiH2][SiH2][SiH2][SiH2][SiH2][SiH2]1", "free_energy_at_25_C_kJ_per_mol": {"ωB97M-V": -477.0, "PBE0-D3(BJ)": -450.8, "r²SCAN-D4": -464.4, "LC-ωPBE-D3(BJ)": -465.8, "CCSD(T)": -483.4, "ωB97M-V in C-PCM": -479.1}, "energy_without_thermal_terms_by_ωB97M-V_kJ_per_mol": -492.2}, "starts_in_the_search": 8453, "series": ["SiH₂ in a ring of SiH₂, in which what changes is the ring's size", "SiH₂–SiH₂ in the ring SiH₂(SiH₂)₅ with each etchant"], "structures_ang": {"the separate cluster": ["Si 1.718 -1.123 0.917", "Si 2.062 0.831 -0.339", "Si 0.193 2.237 -0.129", "Si -1.718 1.124 -0.917", "Si -2.062 -0.831 0.338", "Si -0.193 -2.237 0.129", "H 1.510 -0.752 2.344", "H 2.912 -2.012 0.844", "H 3.300 1.531 0.107", "H 2.234 0.463 -1.771", "H 0.000 2.575 1.308", "H 0.406 3.509 -0.875", "H -2.912 2.012 -0.844", "H -1.510 0.753 -2.344", "H -2.234 -0.463 1.771", "H -3.300 -1.531 -0.107", "H -0.406 -3.508 0.876", "H 0.001 -2.576 -1.308"], "the reactants' complex": ["Si -0.214 2.580 -0.505", "Si 1.913 1.669 -0.873", "Si 2.002 -0.673 -0.868", "Si 0.363 -1.566 -2.284", "Si -1.811 -0.783 -1.891", "Si -1.902 1.552 -1.762", "O -1.862 0.324 1.525", "O -0.611 -0.053 0.863", "O 1.104 0.633 2.683", "O -0.679 -2.571 1.504", "O 0.985 -1.979 3.676", "H -0.143 4.002 -0.972", "H -0.564 2.677 0.937", "H 2.355 2.121 -2.226", "H 2.891 2.231 0.102", "H 3.339 -1.084 -1.391", "H 1.891 -1.227 0.503", "H 0.390 -3.057 -2.219", "H 0.728 -1.192 -3.682", "H -2.467 -1.459 -0.747", "H -2.606 -1.172 -3.101", "H -1.801 2.080 -3.156", "H -3.236 1.985 -1.253", "H -1.789 1.293 1.583", "H 0.662 1.308 3.218", "H 0.435 0.392 1.947", "H -0.233 -3.088 0.818", "H -0.640 -1.602 1.184", "H 0.412 -2.312 2.947", "H 1.091 -1.028 3.442"], "saddle 1": ["Si 2.845 0.008 -0.424", "Si 3.224 -1.035 1.646", "Si 1.288 -0.867 2.982", "Si -0.604 -0.481 1.640", "Si -0.453 -1.896 -0.222", "Si 1.346 -1.351 -1.618", "O -1.786 -0.081 -2.671", "O -1.346 0.175 -1.303", "O -3.656 0.774 -0.228", "O -0.401 2.603 -1.358", "O -2.642 3.370 0.157", "H 4.119 0.198 -1.173", "H 2.255 1.352 -0.182", "H 4.399 -0.452 2.353", "H 3.524 -2.473 1.395", "H 1.473 0.243 3.960", "H 1.119 -2.125 3.764", "H -0.619 0.960 1.279", "H -1.838 -0.753 2.433", "H 0.059 -3.157 0.447", "H -1.700 -2.374 -0.870", "H 0.938 -0.686 -2.889", "H 2.109 -2.572 -2.013", "H -0.955 -0.311 -3.123", "H -2.765 0.486 -0.616", "H -3.814 0.189 0.527", "H -0.462 2.901 -2.277", "H -0.737 1.643 -1.366", "H -1.826 3.215 -0.370", "H -3.093 2.497 0.121"], "intermediate 1": ["Si -0.114 3.390 0.922", "Si -0.194 3.350 -1.424", "Si -0.076 1.113 -2.123", "Si -1.819 -0.099 -1.107", "Si -1.236 -0.530 1.146", "Si -1.684 1.860 1.784", "O -0.877 -2.277 0.580", "O -0.357 -3.120 1.656", "O 0.538 -2.942 -1.591", "O 2.303 -2.479 1.793", "O 2.888 -1.844 -0.804", "H 1.268 2.964 1.300", "H -0.245 4.806 1.386", "H 0.884 4.170 -2.051", "H -1.495 3.907 -1.894", "H -0.144 1.020 -3.611", "H 1.242 0.547 -1.716", "H -2.136 -1.277 -1.969", "H -3.026 0.777 -1.147", "H -2.228 -1.002 2.161", "H 0.163 -0.357 1.643", "H -1.606 2.062 3.276", "H -3.014 2.471 1.431", "H 0.605 -2.872 1.692", "H 0.580 -3.909 -1.615", "H -0.017 -2.721 -0.790", "H 2.374 -1.681 2.339", "H 2.566 -2.187 0.882", "H 2.804 -0.895 -0.984", "H 2.053 -2.242 -1.166"], "saddle 2": ["Si 0.292 2.920 0.247", "Si -0.775 2.432 -1.785", "Si -1.274 0.141 -1.921", "Si -2.251 -0.591 0.085", "Si -0.950 -0.148 2.188", "Si -1.109 2.206 1.994", "O 0.017 -1.199 1.167", "O 1.456 -1.611 1.707", "O 0.089 -3.464 -0.591", "O 2.866 -0.559 -0.372", "O 2.252 -2.559 -2.144", "H 1.593 2.192 0.307", "H 0.607 4.376 0.327", "H 0.044 2.882 -2.949", "H -2.047 3.211 -1.821", "H -2.122 -0.081 -3.132", "H 0.006 -0.580 -2.166", "H -2.709 -2.001 -0.124", "H -3.525 0.192 0.221", "H -2.069 -0.615 3.082", "H 0.169 -0.145 3.247", "H -0.716 2.911 3.254", "H -2.481 2.682 1.645", "H 1.458 -1.106 2.547", "H 0.846 -3.198 -1.158", "H -0.017 -2.714 0.027", "H 2.374 -0.876 0.427", "H 2.442 0.280 -0.608", "H 2.523 -1.816 -1.548", "H 3.011 -3.161 -2.153"], "the products' complex": ["Si 0.705 -2.250 2.142", "Si -0.301 -3.465 0.403", "Si -0.504 -2.195 -1.566", "Si 1.384 -0.824 -1.855", "Si -1.701 0.761 1.259", "Si -0.673 -0.527 2.948", "O 0.174 3.867 0.243", "O 1.493 0.316 -0.666", "O -1.306 1.804 -2.379", "O 2.393 2.930 -1.215", "O -0.653 1.356 0.182", "H 1.989 -1.691 1.635", "H 1.044 -3.187 3.253", "H -1.633 -3.967 0.845", "H 0.544 -4.655 0.096", "H -1.740 -1.371 -1.512", "H -0.627 -3.120 -2.730", "H 1.356 -0.189 -3.205", "H 2.616 -1.656 -1.793", "H -2.737 -0.120 0.634", "H -2.467 1.850 1.947", "H 0.141 0.329 3.862", "H -1.729 -1.167 3.789", "H -0.485 2.163 -2.745", "H -0.192 2.932 0.252", "H -0.455 4.376 -0.289", "H 2.189 1.980 -1.081", "H 1.656 3.378 -0.743", "H 0.615 0.710 -0.290", "H -1.095 1.633 -1.420"], "saddle 3": ["Si -2.181 -2.419 -0.249", "Si -1.984 -1.691 -2.472", "Si -0.513 0.136 -2.589", "Si 1.564 -0.474 -1.682", "Si 1.422 -1.345 0.493", "Si -0.079 -3.152 0.496", "O 0.869 3.365 -0.454", "O 0.959 2.109 0.296", "O 2.159 2.623 2.522", "O -0.236 1.794 3.753", "O -1.404 1.680 1.208", "H -3.202 -3.498 -0.129", "H -2.626 -1.276 0.598", "H -1.438 -2.810 -3.289", "H -3.317 -1.330 -3.031", "H -1.116 1.290 -1.874", "H -0.330 0.533 -4.015", "H 2.054 -1.599 -2.536", "H 2.566 0.617 -1.799", "H 2.769 -1.818 0.923", "H 0.956 -0.341 1.481", "H 0.411 -4.208 -0.433", "H -0.181 -3.755 1.855", "H 1.714 2.464 1.611", "H 1.138 3.095 -1.348", "H 2.276 3.582 2.587", "H 0.644 2.102 3.439", "H -0.745 1.702 2.914", "H -1.671 0.792 0.931", "H -0.476 1.831 0.792"], "intermediate 2": ["Si -2.142 -2.457 -0.296", "Si -1.895 -1.636 -2.479", "Si -0.655 0.360 -2.467", "Si 1.315 0.102 -1.211", "Si 1.310 -1.178 0.775", "Si -0.018 -3.092 0.471", "O 0.883 2.904 -0.743", "O 0.873 1.634 -0.029", "O 2.265 2.248 2.197", "O -0.168 2.163 3.637", "O -1.523 1.613 1.226", "H -3.107 -3.593 -0.242", "H -2.677 -1.378 0.584", "H -1.184 -2.681 -3.271", "H -3.230 -1.443 -3.119", "H -1.577 1.441 -2.014", "H -0.321 0.666 -3.893", "H 1.728 -1.156 -2.037", "H 2.502 0.916 -1.636", "H 2.706 -1.633 1.058", "H 0.828 -0.512 2.017", "H 0.589 -3.991 -0.551", "H -0.126 -3.878 1.735", "H 1.795 2.016 1.350", "H 1.785 2.932 -1.113", "H 2.586 3.153 2.065", "H 0.728 2.227 3.239", "H -0.736 1.947 2.864", "H -1.866 0.708 1.164", "H -0.668 1.597 0.717"], "saddle 4": ["Si -3.051 0.263 0.790", "Si -2.320 -1.481 2.178", "Si -0.087 -2.058 1.728", "Si 1.278 -0.151 1.538", "Si 0.414 1.884 0.444", "Si -1.772 2.175 1.261", "O 1.707 -0.161 -0.198", "O 2.668 -1.399 -0.752", "O 3.252 -0.200 -3.207", "O 0.733 0.985 -3.806", "O -0.205 -0.888 -2.042", "H -2.854 -0.123 -0.639", "H -4.508 0.518 0.974", "H -2.433 -1.001 3.585", "H -3.224 -2.661 2.048", "H -0.080 -2.927 0.515", "H 0.373 -2.918 2.861", "H 0.795 0.508 2.849", "H 2.679 -0.424 2.009", "H 0.337 2.128 -1.024", "H 1.263 2.986 0.995", "H -1.768 2.362 2.740", "H -2.420 3.383 0.671", "H 3.447 -1.236 -0.193", "H 3.056 -0.632 -2.343", "H 2.416 0.255 -3.447", "H 0.680 1.830 -3.335", "H 0.290 0.340 -3.200", "H 0.423 -0.642 -1.319", "H -1.088 -0.716 -1.681"]}, "run_times": ["search by a learned potential (OrbMol-v2) plus a model of solvation (30 atoms): 1,062 s on 32 vCPUs (Intel Xeon).", "convergence of saddles, with the descents to their ends, by B3LYP-D4 in C-PCM water, in PySCF, 4 runs (30 atoms): 802 to 1,595 s each on 16 vCPUs (AMD EPYC, Intel Xeon).", "relaxation of the lowest candidates by B3LYP-D4 in C-PCM water, in PySCF, 4 runs (30 atoms): 590 to 804 s each on 16 vCPUs (AMD EPYC, Intel Xeon).", "vibrations by B3LYP-D4 in C-PCM water, in PySCF, 8 runs (30 atoms): 702 to 984 s each on 32 vCPUs (AMD EPYC, Intel Xeon).", "search by a learned potential (OrbMol-v2) plus a model of solvation, 3 runs (12 to 19 atoms): 30 to 329 s each on 16 vCPUs (AMD EPYC).", "relaxation of the lowest candidates by B3LYP-D4 in C-PCM water, in PySCF, 2 runs (18 to 19 atoms): 118 to 253 s each on 8 vCPUs (AMD EPYC).", "vibrations by B3LYP-D4 in C-PCM water, in PySCF, 2 runs (18 to 19 atoms): 221 to 320 s each on 16 vCPUs (AMD EPYC).", "relaxation of the lowest candidates by B3LYP-D4 in C-PCM water, in PySCF, 3 runs (3 to 12 atoms): 17 to 139 s each on 4 vCPUs (AMD EPYC).", "vibrations by B3LYP-D4 in C-PCM water, in PySCF, 3 runs (3 to 12 atoms): 7 to 170 s each on 4 vCPUs (AMD EPYC).", "search by a learned potential (OrbMol-v2) plus a model of solvation, 2 runs (3 to 4 atoms): 10 to 60 s each on 4 vCPUs (AMD EPYC).", "def2-TZVPD single points in PySCF, in four functionals in SMD water, and in ωB97M-V also in C-PCM and a vacuum, 8 runs (30 atoms): 399 to 799 s each on 8 vCPUs (AMD EPYC).", "def2-TZVPD single points in PySCF, in four functionals in SMD water, and in ωB97M-V also in C-PCM and a vacuum, 5 runs (3 to 19 atoms): 18 to 282 s each on 4 vCPUs (AMD EPYC, Intel Xeon)."]}